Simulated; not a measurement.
{"formula": "CaIr2Zn3", "space_group": "P6/mmm", "property": "orbital make-up of the electronic states", "method": {"name": "r²SCAN, with Löwdin's projections of the states", "program": "our DFT code", "known_error": "In our tests on 61 crystals, our DFT code and VASP agreed within 0.05 eV on a centre and 1 point on a share nine times in ten, but another choice of orbitals often changes a share by 10 to 60% of itself, and typically moves a centre by 0.1 eV, or by 0.3 for an early metal's d and 0.7 for a metal's p."}, "notes": ["Our DFT code projects the states on free atoms' orbitals, made orthogonal by Löwdin's method, and our own script averages over energy, so counts and shares are approximate.", "A shell's centre is the mean energy of the middle 80% of its filled states, over all its element's atoms, and its marks are the means around their 10% and 90% points. Its count includes its share of the bonds, so a formally empty shell has one too.", "In our tests against measurement (in arXiv:1505.05245 and arXiv:2007.11150), r²SCAN put the d states of Zn and Cd 1.6 to 3.2 eV too high.", "Energies are from the Fermi level, and states are counted down to −12 eV, or −17 for Zn 3d. A shell may have gaps between its marks, so its centre is a mean and needn't be a level. Weight in a distant band can pull a mark far out, and the centre too.", "Densities of states are of both spins, and are converged to about 5%, except beside narrow peaks and in dips. Those at the Fermi level are averaged over about 0.1 eV, so beside a steep edge they take in its tail.", "The rest of the states lies in shells that aren't named, such as most elements' outer s, or in no orbital, as between the atoms. Most metals' empty p shells aren't projected on, so their neighbours' counts and shares take in part of that weight.", "The empty d shell of Ca is projected on for the shares, and not for the counts.", "The d shell of Ca is wide enough to take in part of the neighbours' states, so its weight at the Fermi level can be too high.", "These states are calculated without spin–orbit coupling, which would split Ir 5d."], "caution": "The crystal's structure or ground state is in some doubt; see the notes after the results.", "structure": {"cell": {"a": 9.284, "c": 4.125}, "sites": [["Ca", "1a", 0, 0, 0], ["Ca", "2d", "1/3", "2/3", 0.5], ["Ir", "6l", 0.1812, 0.3624, 0], ["Zn", "3f", 0.5, 0, 0], ["Zn", "6k", 0.2949, 0, 0.5]], "relaxed_in": "r²SCAN", "starting_structure": "a guess, made by putting other elements into another crystal's structure, and relaxing or resizing it with learned potentials"}, "values": {"filled_shells": {"Ir 5d": {"electrons_per_atom": 8.6, "centre_eV": -2.29, "lower_mark_eV": -4.8, "upper_mark_eV": -0.8}, "Zn 3d": {"electrons_per_atom": 10.0, "centre_eV": -7.2, "lower_mark_eV": -7.6, "upper_mark_eV": -6.6}}, "states_at_the_fermi_level_per_eV_per_atom": 0.53, "mean_states_per_eV_per_atom_in_ranges_from_the_fermi_level": {"−1.5 to 0 eV": 0.76, "−0.3 to 0 eV": 0.5, "0 to 0.3 eV": 0.33, "0 to 1.5 eV": 0.34}, "shares_at_the_fermi_level_percent": {"Ir 5d": 53, "Ca 3d": 8, "Zn 3d": 2, "the rest": 37}, "states_at_the_fermi_level_per_eV_per_atom_of_its_element": {"Ca 3d": 0.25, "Ir 5d": 0.85, "Zn 3d": 0.016}}, "ground_state": {"method": "r²SCAN", "program": "our DFT code", "energy_above_hull_meV_per_atom": 0, "magnetic_order": "none"}, "notes_on_the_results": {"notes": ["Within 1.5 eV of the Fermi level the density of states, per eV and atom and averaged over about 0.1 eV, is highest (1.44) at −1.35 eV. Within 1.5 eV of the Fermi level it is lowest (0.25) at +0.90 eV.", "The remaining notes are on the crystal's structure and ground state.", "Learned potentials relaxed some other structures of this formula and put them higher, and DFT didn't calculate them, so one may still be lower."]}, "run_times": {"this_property": ["Our DFT code, r²SCAN single point with density of states, 2 runs (18 atoms, 225 k-points, 1,024-point k-mesh for the density of states): 39 to 44 s each on 16 vCPUs (Intel Xeon).", "Of these, the runs added for the analysis of the shells (methods run: r²SCAN) used 10 vCPU-minutes.", "Of these, the runs added for the analysis of the Fermi level (methods run: r²SCAN) used 12 vCPU-minutes.", "A calculation may also rest on runs that weren't added for it."]}}